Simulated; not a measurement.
{"material": "amorphous SiO₂/largely crystalline HfO₂ with an oxide layer of 75% Ag and 25% Mg", "family": "dipole layers between amorphous silica and largely crystalline hafnia", "design": {"dopant": "Mg", "codopant": "Ag", "share": 75}, "added_cations_1e14_per_cm2": {"Ag": 5.44, "Mg": 1.81}, "method": "Learned potentials made this structure. NEP89 quenched the two films, and PET-MAD relaxed them, and then, with every mass set to 25 u, melted the middle of the stack at 5000 K, held it at 3200 K for 4.5 ps, cooled it to 1400 K in 9 ps and then to 100 K, and relaxed it. r²SCAN at 500 eV (PAW, Γ point, dipole correction) then relaxed it for up to 12 steps, towards 0.12 eV/Å. Atoms tagged 0 stayed where the potentials put them, and those tagged 2 moved as one body. The undoped stacks' and crystalline oxides' values were calculated beforehand in the DFT code, with the same PAW files. A threshold shift is the vacuum step of a blank, which is the same stack with a layer of HfO₂, less this stack's.", "check_against_measurements": "This method missed its check: for six elements, differences between mean shifts were 0.32 V off, where 0.25 was allowed and predicting no change gives 0.44. That supports a large change's direction, and not its size. The other quantities are unchecked. No measured shift was compared for Ag.", "limits": "There is no silicon channel, gate metal or fixed charge, and the layer was put at the interface by hand. The potentials have no explicit long-range electrostatics. PET-MAD's energies favour large dipoles more than r²SCAN's do, so it probably exaggerates differences between layers. The slab's free faces can set its gap. The melt's height is fixed by an assumed volume for each oxide, which the added thickness mostly repeats.", "note": "This is one small glass. Its step scatters from glass to glass by 0.6 to 1.2 V, depending on the layer, so only the mean of many is a prediction. A state's shares are as the DFT code divides it among the atoms, and another division would give other shares.", "zero_of_the_shifts": "The blank only adds HfO₂ to HfO₂, which should shift nothing, yet its vacuum step lies 0.26 ± 0.05 V from that of the stack with no layer, for an unknown cause. So the zero of these shifts is unsure by about that much, and those from the blank were mostly more negative than the measured ones.", "threshold_shift_of_all_cells_V": {"mean": -0.831, "standard_error": 0.078, "cells": 123, "mean_from_the_stack_with_no_layer": -0.569}, "r2SCAN": {"vacuum_step_hafnia_less_silica_eV": -0.384, "slab_gap_eV": 2.717, "highest_filled_state_shares": {"Si": 0.01, "O": 0.36, "Hf": 0.02, "Ag": 0.61, "Mg": 0.0}, "lowest_empty_state_shares": {"Si": 0.09, "O": 0.47, "Hf": 0.01, "Ag": 0.44, "Mg": 0.0}, "threshold_shift_V": -0.237, "largest_force_left_eV_per_angstrom": 0.106, "dopants": {"Ag": {"effective_coordination_number": 2.93, "oxygen_bond_angstrom": 2.323, "share_of_its_oxygens_on_Si": 0.79, "share_of_its_oxygens_on_Hf": 0.36}, "Mg": {"effective_coordination_number": 3.78, "oxygen_bond_angstrom": 2.012, "share_of_its_oxygens_on_Si": 0.25, "share_of_its_oxygens_on_Hf": 0.88}}, "Si_O_Si_bridges": 41, "oxygens_on_one_Si": 14, "O_O_bonds": 0}, "structure_from_the_learned_potentials": {"cell_angstrom": [10.5, 10.5, 29.0], "elements": "Si O O Si Si O O O O Si O O O Si O Si O Si O O O O Si O Si Si Si Si O O Si O O O Si Si Si Si O O O O Si O O O Si O O O O O O O O Si O O O O O O O O O Si O Si O Si O Si O O O Hf O O Hf O Hf Hf Hf O O Hf Hf O Hf O O O Hf O Hf O O O O O Hf Hf O O Hf O Hf O O O O O O Hf Hf O O Hf O O O O O Hf O Hf O O O Hf O Hf O O O Hf Hf O O Hf O O O O Ag O Ag Mg O O O O Ag Ag Mg Ag Ag", "tags": "0111101011101010110111000111001100110100100001010011111111011110001000012122112121212112222112111121222122111121111221221211222222122112121121211111111111111", "positions_angstrom": [[6.169, 8.598, 8.724], [0.729, 10.487, 11.947], [9.818, 3.207, 9.826], [9.943, 10.039, 11.174], [0.429, 3.746, 13.861], [3.147, 6.063, 6.965], [2.672, 4.932, 11.025], [7.966, 6.501, 6.222], [5.404, 8.493, 10.206], [6.275, 9.489, 13.839], [4.329, 2.025, 14.649], [3.481, 0.656, 8.385], [10.179, 0.571, 14.848], [1.668, 5.991, 7.655], [6.898, 8.0, 13.336], [1.436, 3.488, 6.356], [1.69, 8.482, 13.88], [2.759, 8.047, 12.722], [7.749, 8.847, 8.916], [3.758, 4.549, 14.07], [5.004, 0.718, 10.43], [1.873, 7.283, 11.624], [9.06, 3.06, 6.702], [9.16, 4.525, 7.346], [2.323, 1.757, 8.572], [9.737, 4.097, 11.19], [3.585, 3.604, 10.897], [1.589, 6.052, 10.644], [2.502, 4.258, 5.343], [5.231, 5.897, 5.565], [8.849, 7.898, 9.642], [8.199, 4.291, 11.6], [0.892, 1.212, 9.094], [1.892, 6.64, 9.135], [8.312, 7.945, 12.479], [3.386, 2.993, 13.822], [6.396, 6.218, 6.709], [3.783, 6.022, 14.731], [6.425, 4.864, 7.646], [9.197, 1.808, 7.735], [9.426, 7.082, 13.217], [5.918, 7.503, 7.565], [6.14, 3.351, 7.069], [2.119, 2.193, 7.02], [5.834, 2.175, 8.139], [3.011, 2.834, 9.574], [3.899, 4.96, 5.992], [3.877, 7.046, 13.43], [10.445, 3.09, 5.761], [4.702, 3.563, 6.32], [5.161, 6.034, 15.627], [3.566, 9.248, 11.95], [0.092, 5.457, 10.811], [10.499, 3.283, 12.38], [10.011, 3.238, 15.086], [4.933, 9.747, 11.212], [5.135, 4.011, 10.838], [9.165, 0.698, 10.26], [7.493, 2.953, 6.187], [2.242, 0.575, 15.597], [8.087, 7.275, 10.968], [10.122, 8.769, 10.093], [1.79, 2.855, 14.301], [9.209, 6.753, 8.553], [0.376, 6.528, 6.734], [5.028, 0.92, 8.803], [8.786, 9.464, 12.189], [9.854, 1.72, 9.217], [5.696, 10.062, 8.303], [9.309, 6.097, 7.105], [1.32, 4.409, 7.716], [5.601, 5.53, 17.13], [7.448, 10.132, 21.839], [5.942, 10.157, 12.388], [2.195, 2.396, 23.605], [5.699, 3.767, 22.13], [2.321, 4.195, 20.048], [9.079, 6.604, 19.238], [3.95, 6.351, 23.232], [2.244, 9.224, 20.017], [2.198, 3.766, 22.132], [8.684, 10.306, 15.949], [9.198, 9.018, 22.132], [6.151, 8.485, 19.874], [5.701, 5.206, 23.656], [7.421, 10.097, 19.381], [0.567, 8.28, 19.549], [7.447, 7.606, 21.648], [0.45, 6.353, 23.232], [0.446, 7.605, 21.648], [9.198, 7.647, 23.605], [5.62, 5.343, 20.11], [4.267, 0.513, 16.03], [5.7, 10.456, 23.655], [0.233, 7.012, 14.663], [9.772, 5.996, 16.151], [2.449, 6.41, 15.59], [8.009, 1.489, 18.962], [2.195, 7.646, 23.607], [9.224, 9.279, 20.048], [2.198, 9.017, 22.134], [7.45, 6.352, 23.232], [3.943, 7.605, 21.649], [9.917, 0.888, 17.361], [0.448, 1.103, 23.23], [0.448, 10.13, 21.842], [0.696, 1.789, 16.09], [5.58, 0.659, 19.558], [1.596, 1.219, 19.269], [0.219, 8.212, 17.666], [0.444, 2.354, 21.646], [4.989, 9.519, 14.818], [1.674, 6.576, 19.413], [10.262, 2.035, 19.125], [7.047, 6.659, 19.814], [9.198, 10.456, 23.656], [3.942, 2.354, 21.646], [6.111, 2.117, 18.124], [0.45, 4.882, 21.843], [2.199, 10.455, 23.656], [4.108, 1.869, 17.805], [5.696, 2.397, 23.601], [6.349, 0.936, 16.669], [3.508, 5.714, 19.824], [2.201, 5.204, 23.657], [3.949, 1.103, 23.23], [9.196, 2.397, 23.601], [3.949, 4.881, 21.842], [5.696, 7.647, 23.604], [9.199, 3.768, 22.13], [7.901, 9.228, 17.626], [7.449, 1.104, 23.229], [3.948, 10.13, 21.842], [9.331, 8.475, 15.515], [7.433, 10.381, 14.467], [5.698, 9.018, 22.131], [3.428, 0.446, 19.247], [7.444, 2.357, 21.645], [3.694, 9.844, 17.665], [8.932, 7.389, 17.276], [9.2, 5.206, 23.656], [6.27, 4.028, 17.233], [7.449, 4.883, 21.84], [6.818, 6.522, 17.703], [2.815, 8.087, 16.94], [0.788, 5.293, 13.848], [1.685, 4.846, 16.971], [0.353, 5.076, 19.711], [0.511, 3.207, 17.699], [3.354, 2.684, 12.231], [9.498, 3.703, 20.001], [4.19, 5.617, 17.954], [7.208, 4.833, 9.766], [8.374, 4.048, 16.365], [1.174, 10.401, 13.809], [5.669, 5.948, 11.938], [6.705, 2.423, 11.694]]}, "structure_after_r2SCAN": {"cell_angstrom": [10.5, 10.5, 29.0], "elements": "Si O O Si Si O O O O Si O O O Si O Si O Si O O O O Si O Si Si Si Si O O Si O O O Si Si Si Si O O O O Si O O O Si O O O O O O O O Si O O O O O O O O O Si O Si O Si O Si O O O Hf O O Hf O Hf Hf Hf O O Hf Hf O Hf O O O Hf O Hf O O O O O Hf Hf O O Hf O Hf O O O O O O Hf Hf O O Hf O O O O O Hf O Hf O O O Hf O Hf O O O Hf Hf O O Hf O O O O Ag O Ag Mg O O O O Ag Ag Mg Ag Ag", "tags": "0111101011101010110111000111001100110100100001010011111111011110001000012122112121212112222112111121222122111121111221221211222222122112121121211111111111111", "positions_angstrom": [[6.169, 8.598, 8.724], [0.84, 10.482, 11.852], [9.85, 3.215, 9.813], [10.031, 10.033, 11.121], [0.729, 3.836, 13.759], [3.147, 6.063, 6.965], [2.737, 4.948, 11.018], [7.966, 6.501, 6.222], [5.431, 8.491, 10.214], [6.494, 9.5, 13.784], [4.65, 2.125, 14.536], [3.481, 0.656, 8.385], [10.426, 0.684, 14.742], [1.668, 5.991, 7.655], [7.033, 7.986, 13.306], [1.436, 3.488, 6.356], [1.872, 8.527, 13.851], [2.918, 8.085, 12.686], [7.749, 8.847, 8.916], [4.099, 4.638, 13.924], [5.06, 0.746, 10.426], [2.014, 7.322, 11.599], [9.06, 3.06, 6.702], [9.16, 4.525, 7.346], [2.323, 1.757, 8.572], [9.847, 4.102, 11.188], [3.695, 3.671, 10.779], [1.656, 6.075, 10.655], [2.502, 4.258, 5.343], [5.231, 5.897, 5.565], [8.878, 7.92, 9.619], [8.324, 4.284, 11.648], [0.892, 1.212, 9.094], [1.892, 6.64, 9.135], [8.436, 7.904, 12.459], [3.697, 3.084, 13.713], [6.396, 6.218, 6.709], [4.106, 6.086, 14.644], [6.425, 4.864, 7.646], [9.197, 1.808, 7.735], [9.542, 7.032, 13.194], [5.918, 7.503, 7.565], [6.14, 3.351, 7.069], [2.119, 2.193, 7.02], [5.834, 2.175, 8.139], [3.021, 2.858, 9.535], [3.899, 4.96, 5.992], [4.1, 7.126, 13.34], [10.445, 3.09, 5.761], [4.702, 3.563, 6.32], [5.494, 6.109, 15.524], [3.66, 9.341, 11.951], [0.158, 5.486, 10.802], [10.713, 3.314, 12.32], [10.34, 3.353, 15.012], [5.037, 9.786, 11.211], [5.203, 4.143, 10.535], [9.185, 0.695, 10.265], [7.493, 2.953, 6.187], [2.558, 0.66, 15.458], [8.167, 7.259, 10.948], [10.17, 8.793, 10.002], [2.101, 2.96, 14.177], [9.209, 6.753, 8.553], [0.376, 6.528, 6.734], [5.028, 0.92, 8.803], [8.934, 9.41, 12.155], [9.854, 1.72, 9.217], [5.696, 10.062, 8.303], [9.309, 6.097, 7.105], [1.32, 4.409, 7.716], [5.976, 5.637, 17.031], [7.93, 10.144, 21.764], [6.113, 10.149, 12.33], [2.676, 2.408, 23.53], [6.18, 3.779, 22.054], [2.806, 4.234, 19.97], [9.476, 6.684, 19.163], [4.432, 6.363, 23.157], [2.723, 9.254, 19.933], [2.679, 3.778, 22.057], [8.944, 10.41, 15.87], [9.679, 9.03, 22.057], [6.594, 8.548, 19.839], [6.182, 5.218, 23.58], [7.856, 10.176, 19.355], [1.028, 8.325, 19.469], [7.928, 7.618, 21.573], [0.932, 6.365, 23.157], [0.927, 7.617, 21.572], [9.679, 7.659, 23.53], [6.087, 5.365, 20.027], [4.577, 0.625, 15.936], [6.181, 10.468, 23.58], [0.432, 7.065, 14.559], [10.085, 6.072, 16.081], [2.773, 6.425, 15.509], [8.396, 1.564, 18.862], [2.676, 7.658, 23.532], [9.698, 9.353, 19.974], [2.679, 9.029, 22.058], [7.931, 6.364, 23.156], [4.424, 7.617, 21.574], [10.274, 0.945, 17.261], [0.93, 1.115, 23.155], [0.929, 10.142, 21.766], [1.01, 1.858, 15.964], [5.996, 0.705, 19.425], [2.001, 1.226, 19.171], [0.638, 8.254, 17.594], [0.926, 2.366, 21.57], [5.232, 9.58, 14.779], [2.122, 6.616, 19.352], [10.685, 2.06, 19.009], [7.476, 6.714, 19.729], [9.679, 10.468, 23.58], [4.423, 2.366, 21.571], [6.528, 2.172, 17.997], [0.931, 4.894, 21.767], [2.68, 10.467, 23.581], [4.519, 1.917, 17.689], [6.177, 2.409, 23.526], [6.764, 1.026, 16.508], [3.969, 5.777, 19.774], [2.682, 5.216, 23.582], [4.43, 1.115, 23.155], [9.677, 2.409, 23.526], [4.43, 4.893, 21.767], [6.177, 7.659, 23.528], [9.68, 3.78, 22.054], [8.288, 9.321, 17.588], [7.93, 1.116, 23.153], [4.429, 10.142, 21.767], [9.655, 8.577, 15.46], [7.706, 10.34, 14.366], [6.179, 9.03, 22.056], [3.841, 0.472, 19.141], [7.925, 2.369, 21.57], [4.053, 9.901, 17.536], [9.315, 7.492, 17.225], [9.681, 5.218, 23.58], [6.61, 4.116, 17.114], [7.93, 4.895, 21.764], [7.2, 6.61, 17.606], [3.125, 8.16, 16.79], [1.075, 5.383, 13.702], [2.063, 4.875, 16.854], [0.869, 5.074, 19.643], [0.96, 3.225, 17.595], [3.667, 2.748, 12.127], [9.987, 3.731, 19.922], [4.6, 5.76, 17.896], [7.341, 4.925, 9.794], [8.628, 4.127, 16.137], [1.387, 10.454, 13.693], [5.602, 6.101, 11.69], [6.782, 2.544, 11.616]]}, "run_times": ["melt and quench of 2 cells with the learned potential PET-MAD, 64 runs (157 atoms): 2,581 to 6,597 s each on 4 vCPUs (AMD EPYC, Intel Xeon).", "r²SCAN relaxation, 125 runs (157 atoms): 120 to 1,118 s each on 16 vCPUs (AMD EPYC, Intel Xeon).", "HSE06 single point, 4 runs (157 atoms): 373 to 488 s each on 16 vCPUs (AMD EPYC)."]}